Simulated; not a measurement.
{"formula": "C6H10Cl6O2", "space_group": "P2_1/c", "property": "electric field gradients and quadrupole couplings", "method": {"name": "r²SCAN+rVV10", "program": "dft", "known_error": "In our tests on 74 crystals, 83 quadrupole couplings of various elements lay typically 10% from the measured ones, and within 25% four times in five, though small ones can be far off."}, "notes": ["The gradients are for atoms at rest. Vzz is the tensor's principal value of largest size. A coupling is the size of eQVzz/h, for the isotope's tabulated quadrupole moment Q (Stone, IAEA, INDC(NDS)-0833, 2021). A site's number counts its element's sites in the structure's order.", "Our tests had no ²H. Where water or a CH₃, NH₃ or NH₄ group turns, a measured coupling is an average, and can be far smaller.", "The remaining notes are on the crystal's structure and ground state.", "In a crystal of molecules, the gap in r²SCAN+rVV10 was typically 35 to 45% narrower than by G₀W₀ in our tests."], "caution": "Some of these results are doubtful; see the notes after them.", "structure": {"cell": {"a": 5.827, "b": 9.2, "c": 11.951, "beta": 107.53}, "sites": [["C", "4e", 0.0009, 0.1492, 0.0191], ["C", "4e", 0.1744, 0.5477, 0.4498], ["C", "4e", 0.4506, 0.0341, 0.2993], ["H", "4e", 0.078, 0.691, 0.5701], ["H", "4e", 0.0474, 0.2406, 0.0799], ["H", "4e", 0.1015, 0.5102, 0.3587], ["H", "4e", 0.347, 0.6013, 0.4609], ["H", "4e", 0.4059, 0.0509, 0.2049], ["O", "4e", 0.2215, 0.0757, 0.0263], ["Cl", "4e", 0.2334, 0.5211, 0.1409], ["Cl", "4e", 0.3111, 0.6307, 0.8216], ["Cl", "4e", 0.3381, 0.1831, 0.3608]], "relaxed_in": "r²SCAN+rVV10", "starting_structure": "a measured one from the Crystallography Open Database"}, "values": {"sites": {"C1": {"Vzz_1e21_V_per_m2": 3.92, "asymmetry": 0.17}, "C2": {"Vzz_1e21_V_per_m2": 3.91, "asymmetry": 0.19}, "C3": {"Vzz_1e21_V_per_m2": -4.42, "asymmetry": 0.04}, "H1": {"Vzz_1e21_V_per_m2": 2.6, "asymmetry": 0.07, "isotope": "2H", "quadrupole_coupling_size_MHz": 0.18, "highest_NQR_line_MHz": 0.138}, "H2": {"Vzz_1e21_V_per_m2": 2.71, "asymmetry": 0.07, "isotope": "2H", "quadrupole_coupling_size_MHz": 0.187, "highest_NQR_line_MHz": 0.144}, "H3": {"Vzz_1e21_V_per_m2": 2.59, "asymmetry": 0.07, "isotope": "2H", "quadrupole_coupling_size_MHz": 0.179, "highest_NQR_line_MHz": 0.137}, "H4": {"Vzz_1e21_V_per_m2": 2.64, "asymmetry": 0.08, "isotope": "2H", "quadrupole_coupling_size_MHz": 0.182, "highest_NQR_line_MHz": 0.14}, "H5": {"Vzz_1e21_V_per_m2": 2.4, "asymmetry": 0.01, "isotope": "2H", "quadrupole_coupling_size_MHz": 0.166, "highest_NQR_line_MHz": 0.125}, "O": {"Vzz_1e21_V_per_m2": -18.5, "asymmetry": 0.85, "isotope": "17O", "quadrupole_coupling_size_MHz": 11.5, "highest_NQR_line_MHz": 3.11}, "Cl1": {"Vzz_1e21_V_per_m2": 38.3, "asymmetry": 0.01, "Vzz_axis": "towards a neighbouring C", "isotope": "35Cl", "quadrupole_coupling_size_MHz": 75.7, "highest_NQR_line_MHz": 37.8}, "Cl2": {"Vzz_1e21_V_per_m2": 38.0, "asymmetry": 0.03, "Vzz_axis": "towards a neighbouring C", "isotope": "35Cl", "quadrupole_coupling_size_MHz": 75.0, "highest_NQR_line_MHz": 37.5}, "Cl3": {"Vzz_1e21_V_per_m2": 38.4, "asymmetry": 0.03, "Vzz_axis": "towards a neighbouring C", "isotope": "35Cl", "quadrupole_coupling_size_MHz": 75.8, "highest_NQR_line_MHz": 37.9}}}, "ground_state": {"method": "r²SCAN+rVV10", "program": "dft", "energy_above_hull_meV_per_atom": 272, "magnetic_order": "none"}, "notes_on_the_results": {"notes": ["By Löwdin's projections, Cl1's p orbital along the axis of Vzz holds 1.24 electrons, and the two across it 1.94 each on average; Cl2's p orbital along the axis of Vzz holds 1.25 electrons, and the two across it 1.94 each on average; Cl3's p orbital along the axis of Vzz holds 1.23 electrons, and the two across it 1.94 each on average. These counts move charge from anions to cations, so they compare only between sites with like neighbours, and to about 0.03 electron. In our tests such counts followed large changes of a gradient, but not always those of about 10%.", "Where the asymmetry is near 1, Vzz's sign and axis say little.", "The remaining notes are on the crystal's structure and ground state.", "Its volume ends 8% smaller than in the measured structure from which it began. The calculation leaves out thermal and zero-point expansion."]}, "run_times": {"this_property": ["r²SCAN+rVV10 single point with electric field gradients (48 atoms, 72 k-points): 19 s on 16 vCPUs (AMD EPYC).", "r²SCAN+rVV10 single point (48 atoms, 72 k-points): 28 s on 16 vCPUs (AMD EPYC).", "Together these used 13 vCPU-minutes."]}}